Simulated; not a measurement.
{"formula": "Y4Ir7Si6", "space_group": "Im-3m", "property": "optical response and colour of a metal", "method": {"name": "r²SCAN", "program": "dft", "known_error": "In our tests on 21 metals, its reflectance near 633 nm missed the measured one by 4 percentage points in the median, but by 19 to 28 in copper, TiN and AuAl₂, and in an earlier test by 38 in VN."}, "notes": ["The spectrum is that of independent particles, without local fields or spin–orbit coupling. The free electrons' damping isn't calculated, but taken as 0.1 eV. The transitions between bands are smeared by 0.1 eV, and their lifetimes, which would smooth peaks and dips, are left out.", "A reflectance is a flat surface's at normal incidence, and the colour is that of its mirror reflection in daylight. They and ε are means over polarisations. The film is free-standing and has that mean ε, and the sunlight is AM1.5G. The sphere is far smaller than the wavelength, and a value for a range is a mean over photon energy.", "The lowest plasmon is taken as the first energy at which ε₁ rises through zero with an ε₂ under 2, or under 5 if that zero is sharp. The strongest peak of energy loss can lie far higher. Over 8 eV ε₁ often grazes zero, so the plasmon can be many eV wide, and another zero could have counted. Its energy hasn't been tested against measurement."], "values": {"unscreened_plasma_energy_of_free_electrons_eV": 2.67, "lowest_plasmon_eV": 18.88, "interband_onset_eV": null, "reflectance_percent": {"450 nm": 51, "550 nm": 49, "633 nm": 44, "650 nm": 44}, "permittivity_at_633_nm": {"ε1": 20, "ε2": 11}, "interband_ε2": {"0.5 eV": 48, "0.75 eV": 9.2, "1 eV": 3.5, "1.25 eV": 6.8, "1.5 eV": 8.6, "2 eV": 12, "3 eV": 17, "5 eV": 11}, "colour_CIELAB": {"L*": 75, "a*": -4, "b*": -2, "C*": 4}, "sunlight_absorbed_by_an_opaque_piece_percent": 55, "daylight_through_a_10_nm_film_percent": 21, "absorption_of_a_small_sphere_in_water_um2_per_um3": {"400 to 700 nm": 7.7, "700 to 1350 nm": 3.3}, "mean_interband_ε2_from_800_to_2500_nm": 12}, "structure": {"cell": {"a": 8.258}, "sites": [["Y", "8c", 0.25, 0.25, 0.25], ["Ir", "2a", 0, 0, 0], ["Ir", "12d", 0.25, 0, 0.5], ["Si", "12e", 0.3283, 0, 0]], "relaxed_in": "r²SCAN", "starting_structure": "a calculated one from the Alexandria database"}, "ground_state": {"method": "r²SCAN", "program": "dft", "energy_above_hull_meV_per_atom": 63, "magnetic_order": "none"}, "notes_on_the_results": {"notes": ["The mean ε₁ first rises through zero at 0.89 eV, but with an ε₂ of 5.5 that is too damped to count as a plasmon. The lowest zero that is sharp, or has little loss, is the plasmon at 18.88 eV.", "Up to 8 eV, the mean ε₂ of the transitions between bands has a local peak of 26 at 2.5 eV. It is already over 1 at 0.3 eV, the lowest energy that is looked at, so no onset is given. A clear window, in which it stays under 1 just above the plasmon, is looked for only where the plasmon lies under 5 eV.", "Between 0.5 and 5 eV, a small sphere of it in water absorbs with its most prominent peak at 0.85 eV, where its cross-section for each volume is 14 μm² per μm³ and ε is −2.7 + 6.3i. By 5 eV that cross-section has risen further, to 43. The sphere's plasmon needs ε₁ near −3.5 and a small ε₂."]}, "run_times": {"this_property": ["r²SCAN single point with independent-particle optics (17 atoms, 6×6×6 k-mesh, 234 bands, k·p interpolation between the k-points): 2.1 min on 4 vCPUs (Intel Xeon)."]}}